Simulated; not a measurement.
{"formula": "BaAgAuSiTe4", "space_group": "C2", "property": "effective masses", "method": {"name": "r²SCAN+rVV10 without spin–orbit coupling or phonons, as the bare bands' conductivity masses, averaged over each edge's carriers at 300 K", "program": "The DFT code and BoltzTraP2 26.3.1"}, "notes": ["A carrier's mass is the harmonic mean over directions.", "The distance to the next band is the least at one k-point, among the states within 0.1 eV of the edge.", "Spin–orbit coupling on its heavy atoms can change the masses markedly.", "Coordinates of k are in the reciprocal axes of the conventional cell.", "The remaining notes are on the crystal's structure and ground state.", "r²SCAN+rVV10 puts Cu's and Ag's filled d levels too high, so such a compound's gap is typically 0.6 to 1.1 eV too narrow, and can close."], "caution": "Some of these results are doubtful; see the notes after them.", "structure": {"cell": {"a": 10.66, "b": 8.776, "c": 7.334, "beta": 131.82}, "sites": [["Ag", "2a", 0, 0, 0], ["Ba", "2b", 0, 0.6621, 0.5], ["Au", "2a", 0, 0.3273, 0], ["Si", "2b", 0, 0.1592, 0.5], ["Te", "4c", 0.1858, 0.3233, 0.8836], ["Te", "4c", 0.1899, -0.0048, 0.494]], "relaxed_in": "r²SCAN+rVV10", "starting_structure": "a calculated one from the Open Quantum Materials Database"}, "values": {"electron_mass_mₑ": 0.45, "electron_masses_by_direction_mₑ": {"at 13° from the normal to the bc plane": 0.36, "along b": 0.44, "at 13° from c": 0.64}, "electron_density_of_states_mass_mₑ": 0.68, "effective_density_of_conduction_states_at_300_K_per_cm3": 1.4e+19, "conduction_bottom_at": "near k = (0.89, 0, −0.02)", "distance_to_the_next_conduction_band_eV": 1.44, "hole_mass_mₑ": 0.52, "hole_masses_by_direction_mₑ": {"at 14° from the normal to the bc plane": 0.35, "at 14° from c": 0.68, "along b": 0.73}, "hole_density_of_states_mass_mₑ": 0.95, "effective_density_of_valence_states_at_300_K_per_cm3": 2.3e+19, "valence_top_at": "near k = (0.14, 1, −0.13)", "distance_to_the_next_valence_band_eV": 1.1}, "ground_state": {"method": "r²SCAN+rVV10", "program": "dft", "energy_above_hull_meV_per_atom": 33, "magnetic_order": "none"}, "notes_on_the_results": {"notes": ["HSE06 puts the conduction bottom at zone-boundary point k = (0, 1, 0), so the electrons' masses may differ from these.", "HSE06 puts the valence top at zone-boundary point k = (0, 1, 0), so the holes' masses may differ from these.", "The gap of these bands, 0.25 eV, is well under HSE06's with spin–orbit coupling, 0.45, so their edges may be other states than the real ones, or have other shapes."], "on_the_method": {"known_error": "These bands' gap is far from HSE06's, which our tests don't cover, and a light band's mass can then be off by a factor of two or more."}}, "run_times": {"this_property": ["r²SCAN+rVV10 single point with band energies, 6 runs (8 atoms, 100 k-points): from 14 s (bands at 68 k-points) to 35 s (bands at 237 k-points) on 16 vCPUs (AMD EPYC), summing to 2.2 min.", "r²SCAN+rVV10 single point with band energies (8 atoms, 100 k-points, bands at 2 k-points): 16 s on 4 vCPUs (AMD EPYC).", "BoltzTraP2, band interpolation and Boltzmann transport (8 atoms, 2 bands, 665 irreducible k-points): 33 s on 4 vCPUs (AMD EPYC).", "Together these used 38 vCPU-minutes."]}}